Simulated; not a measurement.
{"formula": "Li3GdSb2", "space_group": "P-3m1", "property": "relaxed structure and formation energy", "method": {"name": "r²SCAN", "program": "dft", "known_error": "On compounds other than oxides and halides in our tests, it missed measured formation enthalpies by 0.06 eV per atom and volumes by 1.6% on average. Its competing phases and elements may have used any of our builds. Put on one zero, their energies agreed within 0.13 meV per atom in nine of ten, but about one magnetic run in fifty ended in another state."}, "notes": ["A learned potential took the relaxation's first steps, and DFT finished it. No distortion of lower symmetry was looked for, except any that an order of spins or orbitals brings, so the crystal may be unstable against one.", "The values with spin–orbit coupling rest on a further run, with no atom moved and the spins started along c. All the others leave it out.", "The hull is built from a list of measured and predicted phases of these elements, in the same method. Most of those were relaxed by a learned potential and then loosely by DFT, which in a few left the potential's cell as it was.", "A label such as Li1 counts that element's sites, in the structure's order.", "Our list of phases has no other structure of this formula, so none was compared.", "Its gap is called direct or indirect in the zone of the magnetic cell, which is twice as large as the crystal's primitive cell and folds its bands.", "With spin–orbit coupling a gap in r²SCAN is usually too narrow, so it needn't be nearer the real one than the gap without.", "r²SCAN can choose the wrong magnetic order, or give one to a crystal that really has none."], "caution": "Some of these results are doubtful; see the notes after them.", "structure": {"cell": {"a": 4.551, "c": 7.237}, "sites": [["Li", "1a", 0, 0, 0], ["Li", "2d", "1/3", "2/3", 0.1466], ["Gd", "1b", 0, 0, 0.5], ["Sb", "2d", "1/3", "2/3", 0.7503]], "relaxed_in": "r²SCAN", "before_relaxation": {"source": "a calculated one, made by putting other elements into a structure from the Materials Project or the Crystallography Open Database and relaxing it with the learned potential PET-OMat", "space_group": "P-3m1", "cell": {"a": 4.564, "c": 7.229}, "sites": [["Li", "1a", 0, 0, 0], ["Li", "2d", "1/3", "2/3", 0.1477], ["Gd", "1b", 0, 0, 0.5], ["Sb", "2d", "1/3", "2/3", 0.7502]]}}, "values": {"formation_energy_eV_per_atom": -0.964, "energy_above_hull_meV_per_atom": 0, "cohesive_energy_eV_per_atom": 3.27, "band_gap_eV": 0.2, "gap_is_direct": false, "least_direct_gap_eV": 0.54, "density_g_per_cm3": 5.39, "volume_Å3_per_atom": 21.63, "magnetic_order": "antiferromagnetic", "kind_of_order_is_decided_in_this_method": true, "net_moment_μB_per_formula_unit": 0.0, "formation_energy_with_spin_orbit_eV_per_atom": -0.964, "band_gap_with_spin_orbit_eV": 0.06, "dimensions_of_bonding": 3, "is_polar": false, "nearest_neighbours_Å": {"Li–Sb": 2.73, "Li–Li": 2.83, "Gd–Sb": 3.19}, "neighbours": {"Li1": "6 Li at 2.83 Å, 6 Sb at 3.19 Å and 2 Gd at 3.62 Å", "Li2": "4 Sb (3 at 2.73 and 1 at 2.87 Å), 3 Li at 2.83 Å and 3 Gd at 3.67 Å [3 more Li at 3.38 Å]", "Gd": "6 Sb at 3.19 Å and 8 Li (2 at 3.62 and 6 at 3.67 Å)", "Sb": "7 Li (3 at 2.73, 1 at 2.87 and 3 at 3.19 Å) and 3 Gd at 3.19 Å"}, "lowest_mixture_of_other_formulas": [{"formula": "Li3Sb", "space_group": "P6_3/mmc", "share_of_atoms": 0.667, "formation_energy_eV_per_atom": -0.742, "structure_is_from": "the Materials Project"}, {"formula": "GdSb", "space_group": "Fm-3m", "share_of_atoms": 0.333, "formation_energy_eV_per_atom": -1.351, "structure_is_from": "the Materials Project"}], "energy_above_that_mixture_meV_per_atom": -18}, "notes_on_the_results": {"notes": ["The formation energy is relative to bcc Li, ferromagnetic hcp Gd and rhombohedral Sb.", "The relaxed crystal is itself among the listed phases, one built by analogy with a form of Li₃SmSb₂.", "In r²SCAN, a gap as narrow as this crystal's is often half the real one, or less."]}, "run_times": {"relaxation_and_ground_state": ["r²SCAN single point, 8 runs (spin-polarised): from 8 s (6 atoms, 100 k-points) to 49 s (12 atoms, 486 k-points) on 4 vCPUs, summing to 2.9 min.", "r²SCAN relaxation (6 atoms, 320 k-points, spin-polarised, 6 steps): 11 s on 4 vCPUs (AMD EPYC 9R45).", "r²SCAN single point with band energies (12 atoms, 486 k-points, bands at 167 k-points, spin-polarised): 25 s on 16 vCPUs (AMD EPYC).", "r²SCAN single point with band energies, 2 runs (12 atoms, spin-polarised): 18 s (48 k-points, bands at 13 k-points) and 56 s (486 k-points, bands at 26 k-points) on 4 vCPUs (Intel Xeon 6975P-C).", "r²SCAN+SOC single point with band energies (12 atoms, 48 k-points, bands at 13 k-points): 17 s on 16 vCPUs (Intel Xeon 6975P-C).", "r²SCAN+SOC single point with band energies (12 atoms, 48 k-points, with a search for the band edges over many further k-points): 56 s on 4 vCPUs (Intel Xeon 6975P-C).", "Together these used 32 vCPU-minutes."]}}